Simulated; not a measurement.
{"formula": "GaAl2P3", "space_group": "Cc", "property": "piezoelectric response", "method": {"name": "r²SCAN, from the Berry phases and stresses of strained cells, the Born charges and the vibrations at Γ, at 0 K", "program": "dft", "known_error": "In our tests of r²SCAN on three crystals like wurtzite, d₃₃ was 2 to 20% from the measured one, and a soft crystal's coefficients, or those whose electrons' and atoms' parts largely cancel, can be much further off."}, "notes": ["The coefficients are the independent ones of one domain, in Voigt's notation, with x along a and y in the plane of a and b. e is for a held strain, and d for a free crystal.", "The remaining notes are on the crystal's structure and ground state.", "The gap in r²SCAN is typically 20 to 30% too narrow, by our tests."], "caution": "Some of these results are doubtful; see the notes after them.", "structure": {"cell": {"a": 6.702, "b": 11.606, "c": 6.701, "beta": 109.48}, "sites": [["Ga", "4a", 0, 0.0831, 0], ["Al", "4a", 0.0002, 0.2498, 0.5001], ["Al", "4a", 0.4997, 0.0833, 0.5], ["P", "4a", 0.3749, 0.4168, 0.1252], ["P", "4a", 0.3752, 0.2502, 0.6251], ["P", "4a", 0.3749, 0.0834, 0.125]], "relaxed_in": "r²SCAN", "starting_structure": "a calculated one from the Alexandria database"}, "values": {"largest_longitudinal_e_C_per_m2": 0.05, "largest_longitudinal_d_pC_per_N": 0.4, "largest_shear_d_pC_per_N": 0.6, "size_of_hydrostatic_d_pC_per_N": 0.0, "largest_longitudinal_g_mV_m_per_N": 4.0, "largest_thickness_coupling_k2_percent": 0.0, "largest_shear_thickness_coupling_k2_percent": 0.0, "largest_clamped_film_e31f_C_per_m2": 0.05, "largest_harvesting_figure_GPa": 0.0, "e_C_per_m2": {"e11": -0.03, "e12": 0.03, "e13": 0.0, "e15": -0.03, "e24": -0.02, "e26": 0.04, "e31": -0.03, "e32": -0.02, "e33": 0.05, "e35": 0.0}, "d_pC_per_N": {"d11": -0.2, "d12": 0.2, "d13": 0.0, "d15": -0.4, "d24": -0.3, "d26": 0.6, "d31": -0.2, "d32": -0.2, "d33": 0.4, "d35": 0.0}, "elastic_constants_GPa": {"C11": 170, "C12": 54.6, "C13": 44.0, "C22": 170, "C23": 44.1, "C33": 181, "C44": 47.4, "C55": 47.4, "C66": 57.8, "C15": 15.0, "C25": -14.9, "C35": -0.1, "C46": -15.0}}, "ground_state": {"method": "r²SCAN", "program": "dft", "energy_above_hull_meV_per_atom": 3, "magnetic_order": "none"}, "notes_on_the_results": {"notes": ["The longitudinal e is largest in size along (x, y, z) = (−0.48, 0.81, 0.32), at −0.05 C/m². Of that, −0.82 comes from the electrons with the atoms held, and +0.77 from the atoms' shifts.", "A plate's most nearly longitudinal thickness vibration has a coupling k² of under 0.1%, however the plate is cut. A shear thickness vibration's k² is under 0.1% in any cut.", "In a film that its substrate holds in the plane, the transverse coefficient e₃₁,f, which is the charge on its faces for a stretch in the plane, is up to 0.05 C/m² in size, with the film's normal along (x, y, z) = (0.40, 0.72, 0.57). The harvesting figure e₃₁,f²/ε is under 0.1 GPa.", "In size, the largest longitudinal d is 0.4 pC/N, along (x, y, z) = (0.00, 0.00, 1.00). The largest voltage coefficient g of a plate with electrodes on its faces, which is d over the free crystal's permittivity, both along its normal, is 4.0 mV m/N, along (x, y, z) = (0.00, 0.00, 1.00). The largest shear coefficient of any cut is 0.6 pC/N in size, with the field along b, and the shear in a plane that contains the field. The hydrostatic coefficient, which is the polarisation that an equal pressure on all sides gives, is 0.0 pC/N in size.", "No total e here reaches 0.1 C/m², and two programs' values can differ by 0.02 C/m², so e and the figures that follow from it are rough."]}, "run_times": {"this_property": ["r²SCAN DFPT Γ-point phonons, permittivity and Born charges with their ground state (12 atoms, 4×4×4 k-mesh, 6×6×6 k-mesh for the field's response in a reduced basis): 8.3 min on 16 vCPUs (AMD EPYC).", "r²SCAN single point with Berry-phase polarisation, 9 runs (12 atoms, 4×4×4 k-mesh): 14 to 42 s each on 4 vCPUs (AMD EPYC), summing to 3.5 min.", "Together these used 2.5 vCPU-hours."]}}